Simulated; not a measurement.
{"formula": "AcHICl", "space_group": "R3m", "property": "lattice thermal conductivity", "of": {"temperature_K": 600}, "method": {"name": "the phonons' Boltzmann equation with three-phonon, four-phonon and isotope scattering, and wave-like tunnelling between branches, on forces from r²SCAN+rVV10", "program": "The DFT code, phono3py 4.13 and FourPhonon 1.3, with our own scripts for the force constants", "known_error": "In our test of r²SCAN+rVV10 near 300 K on 14 crystals of layers or chains, and none of molecules, it was typically a factor of 1.4 from the measured value, and mostly too high. None of those was a metal or a magnet, or held hydrogen."}, "notes": ["I and Cl are ordered here on sites with like surroundings, over which a real sample may mix them at random. The conductivity is the ordered model's. Scattering by disorder is left out, so the disordered alloy's may be several times lower, above all where it mixes unlike masses.", "The conductivity is a mean over directions, for the perfect lattice as it is at 0 K, whether or not that survives to this temperature.", "The force constants were fitted to the forces in 150 randomly displaced supercells, with Born charges found by perturbation theory with r²SCAN.", "Across weak bonds the value is the least sure: in three layered crystals, other random supercells moved it by 11 to 24%, and the ratio of the best direction to the worst by up to 37%.", "The strongest bonds set the cubic forces' share, which says little of a loosely held atom.", "The carriers' medians are weighted by the heat that each mode carries, and that of the free path needn't be the product of the other two. These medians follow whichever modes still carry the heat, so more scattering can raise them.", "The carriers' speed along a direction is only its part that way, and the figures that name no direction are of the mean.", "Branches are counted from the lowest at each wavevector.", "The phonons' mesh has 3,249 wavevectors, and a listed mode's share of the heat is that of all its equivalent wavevectors together. The modes nearest Γ also stand for the longer waves that the mesh misses, so their shares, and those of the lowest frequencies, depend on the mesh.", "Tunnelling between branches is in the conductivity, and is left out of the shares of the heat and of the medians.", "Hydrogen's zero-point motion is large, and its effect on the force constants is left out. In our test, r²SCAN gave LiH 1.5 times its measured conductivity, and NaH 3 times a pressed pellet's.", "Ac is taken as one isotope, and the defects that radioactive decay leaves in a real crystal, which lower its conductivity, are left out.", "Wavevectors q are in the reciprocal axes of the conventional cell.", "The vibrations are calculated without spin–orbit coupling, which can shift them with such heavy atoms.", "The remaining notes are on the crystal's structure and ground state.", "The gap of a halide in r²SCAN+rVV10 is typically 25 to 35% too narrow, by our tests.", "With spin–orbit coupling a gap in r²SCAN+rVV10 is usually too narrow, so it needn't be nearer the real one than the gap without."], "caution": "Some of these results are doubtful; see the notes after them.", "structure": {"cell": {"a": 4.313, "c": 21.191}, "sites": [["Ac", "3a", 0, 0, 0], ["H", "3a", 0, 0, 0.3353], ["I", "3a", 0, 0, 0.7746], ["Cl", "3a", 0, 0, 0.5859]], "relaxed_in": "r²SCAN+rVV10", "starting_structure": "a calculated one from the Alexandria database"}, "values": {"conductivity_W_per_m_K": 1.9, "conductivity_by_axis_W_per_m_K": {"a": 2.7, "b": 2.7, "c": 0.45}, "isotopically_pure_conductivity_W_per_m_K": 1.9, "conductivity_in_100_nm_grains_W_per_m_K": 1.4, "conductivity_by_axis_within_one_100_nm_grain_W_per_m_K": {"a": 2.0, "b": 2.0, "c": 0.28}, "frequency_below_which_heat_is_carried_in_100_nm_grains_cm-1": {"50%": 45, "90%": 90}, "percent_of_heat_by_the_lowest_three_branches_in_100_nm_grains": 89, "lattice_thermal_diffusivity_mm2_per_s": 1.5, "isochoric_heat_capacity_MJ_per_m3_K": 1.33, "heat_carriers": {"median_free_path_nm": 19, "median_speed_km_per_s": 1.9, "median_lifetime_ps": 8.2, "percent_of_heat_capacity_that_carries_half_the_heat": 1.8}, "heat_carriers_along_the_best_direction": {"median_speed_km_per_s": 1.7, "median_lifetime_ps": 7.8, "percent_of_heat_capacity_that_carries_half_the_heat": 1.3}, "heat_carriers_along_the_worst_direction": {"median_speed_km_per_s": 1.1, "median_lifetime_ps": 35, "percent_of_heat_capacity_that_carries_half_the_heat": 0.1}, "frequency_below_which_heat_is_carried_cm-1": {"50%": 36, "90%": 78}, "percent_of_heat_by_frequency_cm-1": {"0 to 20": 27, "20 to 40": 27, "40 to 60": 25, "60 to 80": 11, "80 to 100": 4, "100 to 120": 2, "over 120": 3}, "percent_of_heat_by_branch": {"1": 16, "2": 33, "3": 42, "4": 1, "5": 3, "6": 1, "7 to 12": 3}, "modes_that_carry_the_most_heat": [{"branch": 3, "at": "q = (1/19, 0, 0)", "equivalent_wavevectors": 6, "frequency_cm-1": 17, "speed_km_per_s": 3.6, "lifetime_ps": 60, "percent_of_heat": 4.9}, {"branch": 3, "at": "q = (0, 1/19, 1/3)", "equivalent_wavevectors": 6, "frequency_cm-1": 18, "speed_km_per_s": 3.2, "lifetime_ps": 54, "percent_of_heat": 3.4}, {"branch": 2, "at": "q = (1/19, 0, 0)", "equivalent_wavevectors": 6, "frequency_cm-1": 10, "speed_km_per_s": 2.2, "lifetime_ps": 100, "percent_of_heat": 3.2}, {"branch": 3, "at": "q = (1/19, 0, 1/3)", "equivalent_wavevectors": 6, "frequency_cm-1": 19, "speed_km_per_s": 3.3, "lifetime_ps": 34, "percent_of_heat": 2.2}, {"branch": 2, "at": "q = (1/19, 0, 1/3)", "equivalent_wavevectors": 6, "frequency_cm-1": 11, "speed_km_per_s": 1.9, "lifetime_ps": 74, "percent_of_heat": 1.7}, {"branch": 3, "at": "q = (1/19, 1/19, 1/3)", "equivalent_wavevectors": 12, "frequency_cm-1": 30, "speed_km_per_s": 3.3, "lifetime_ps": 13, "percent_of_heat": 1.4}, {"branch": 3, "at": "q = (0, 0, 1/3)", "equivalent_wavevectors": 2, "frequency_cm-1": 11, "speed_km_per_s": 1.9, "lifetime_ps": 130, "percent_of_heat": 1.3}, {"branch": 2, "at": "q = (1/19, 1/19, 1/3)", "equivalent_wavevectors": 12, "frequency_cm-1": 19, "speed_km_per_s": 2.2, "lifetime_ps": 25, "percent_of_heat": 1.1}], "heat_capacity_weighted_anharmonic_linewidth_percent_of_frequency": 5.2, "cubic_forces_at_classical_thermal_displacements_percent_of_harmonic": 28, "four_phonon_percent_of_heat_carrying_phonons_scattering": 15, "tunnelling_percent_of_conductivity": 3}, "ground_state": {"method": "r²SCAN+rVV10", "program": "dft", "energy_above_hull_meV_per_atom": 13, "magnetic_order": "none"}, "notes_on_the_results": {"notes": ["The conductivity would be 21% higher without four-phonon scattering, and 5% lower in the relaxation-time approximation.", "Our own correction for the longest sound waves, which phono3py's mesh samples poorly, gives 8% of the conductivity.", "The grains' walls are taken to scatter every phonon. The conductivity in grains includes 0.06 W/(m K) of tunnelling, which was calculated again with the walls' scattering added to the modes' widths. The values by axis within one grain include tunnelling.", "By the fitted force constants, the lowest optical mode at Γ is 81 cm⁻¹, moving the atoms mostly perpendicular to c, with 67% of its kinetic energy on I and 28% on Ac; and the lowest mode of the waves that double the cell, at q = (0, 0, 3/2), is 18 cm⁻¹, moving the atoms mostly perpendicular to c, with 61% of its kinetic energy on Ac and 31% on I. Under 40 cm⁻¹ the fit can be off by tens of cm⁻¹, and can hide a weak instability. A mode can be low because its atoms are heavy, so these shares needn't show which atom is held most loosely.", "At 600 K its phonons are strongly damped. Heat then also shifts their frequencies, which is left out, and can change the value by a third or more.", "A separate calculation of its harmonic spectrum, by frozen waves, found no imaginary mode at its own wavevectors."]}, "run_times": {"this_property": ["Drawing of randomly displaced supercells: 1 s on 4 vCPUs (Intel Xeon).", "r²SCAN+rVV10 single point, 142 runs: from 60 s (16 atoms, 2×2×2 k-mesh) to 3.7 min (32 atoms, 4 k-points) on 4 vCPUs (Intel Xeon), summing to 5.2 h.", "r²SCAN+rVV10 single point, 12 runs (32 atoms): from 25 s (2×2×2 k-mesh) to 75 s (12 k-points) on 16 vCPUs, summing to 11 min.", "r²SCAN DFPT permittivity and Born charges with their ground state (4 atoms, 108 k-points, 144-point k-mesh for the field's response in a reduced basis, 400-point k-mesh for the sum of the electric susceptibility): 2.0 min on 4 vCPUs (Intel Xeon).", "phono3py and FourPhonon, phonon Boltzmann transport with three-phonon scattering and randomly sampled four-phonon processes, after a fit of force constants to given forces (4 atoms, 3,249 three-phonon q-points): 2.0 min on 16 vCPUs (AMD EPYC).", "Together these used 24 vCPU-hours."]}}